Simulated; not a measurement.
{"subject": "Diffusion of one Mn adatom on Pd(111)", "series": ["Adatoms on Pd(111), in which the adatom changes", "Mn adatoms on metals' close-packed faces, in which the substrate's metal changes"], "substrate": "The cell has Pd₆₄ and one adatom, in 10.96 × 10.96 Å at 60°, and is 22.1 Å high. It was cut from the fcc crystal (a = 3.875 Å in PBEsol), with close-packed rows along x, and its lowest 32 atoms are held. The clean slab was relaxed in each semilocal method, also from one random shake, which found nothing lower by over 0.02 eV. No other reconstruction was tried, whatever the real face does.", "method": {"PBEsol": "Plane-wave PAW in the DFT code, with a cutoff of 420 eV (the middle of a smooth one), 3 × 3 k-points centred on Γ, Gaussian smearing of 0.15 eV extrapolated to zero, and a dipole correction. Spin is collinear, with a free moment. Each site and saddle is converged to 0.03 eV/Å on DFT's own forces, and each saddle's DFT curvature along its path is negative or nearly zero, unless a doubt says otherwise. Forces had an SCF tolerance of 1e-6 eV an atom, which is looser than the default. Each energy had the default, and the program's search for lower electronic states. In a magnetic slab that search keeps the order of the slab's moments.", "r²SCAN+rVV10": "Converged in the same way at its own lattice constant (+0.4%), with a cutoff of 510 eV. Its points began at PBEsol's, and it had no search of its own for other sites or paths.", "RPBE": "Converged in the same way at its own lattice constant (+2.7%), with a cutoff of 420 eV. Its points began at PBEsol's, and it had no search of its own for other sites or paths.", "search": "The learned potential PET-OMat-S v1.0.0, corrected to this case's 10 PBEsol points, proposed the structures. From 6 unlike places it found 2 sites and traced 1 path between sites, and 4 exchanges with one surface atom, of which DFT followed the lowest if it came within about 0.6 eV of the hops. Every energy here is DFT's, but which sites a saddle joins, and the stability of each point in other directions, rest on that corrected potential. An exchange that DFT didn't follow can still end far below the adatom's lowest site.", "left_out": "The energies have no zero-point or thermal part, and no spin–orbit coupling. The cell is neutral, and the surface has no defects but those named."}, "known_errors": ["Against 87 measured barriers on flat faces, mostly of metals, r²SCAN+rVV10's median error is 26% (0.08 eV), more often too high than too low, which misses our mark of 20%. Between cases that share an adatom or a substrate and differ by over 0.1 eV, it has the right order in 169 of 186 pairs, with a mean error of 47% of the mean difference. The measurements have errors too, and those of different laboratories sometimes differ severalfold. On the 67 that all three have, the median errors are 25% in r²SCAN+rVV10, 26% in PBEsol and 19% in RPBE.", "Against 26 measured adsorption energies of metal atoms, nearly all on metals, r²SCAN+rVV10's median error is 26% (0.53 eV; always guessing the measured median gives 15%), and it binds too strongly in 21. That misses our mark of 10%.", "A harder search from other starts, begun on another potential, was made for 24 random cases of this sort. It changed none of 31 barriers by over 0.03 eV, and 2 more had a value in only one of the searches. Rearranged structures are only met by chance, and it met one over 0.1 eV below the usual search's lowest in 1 of those cases. In one its lowest site was 1.6 eV (20%) higher.", "In 15 random cases on flat metals, two more layers with a finer k-mesh and more vacuum changed barriers by a mean of 0.01 eV (2% of their mean size) and at most 0.03 eV, and adsorption energies by a mean of 0.04 eV (1% or less of their mean size) and at most 0.14 eV. In 1 case the larger cell gave no barrier. In one more the two cells' lowest sites were unlike structures, 2.8 eV apart.", "In 11 random cases on flat metals, a wider cell changed barriers by a mean of 0.01 eV (3% of their mean size) and at most 0.07 eV, and adsorption energies by a mean of 0.04 eV (1% of their mean size) and at most 0.11 eV. In one more the two cells' lowest sites were unlike structures, 1.1 eV apart."], "meanings": "An adsorption energy is from the clean slab and the free atom, and is negative where the atom binds. A barrier for hopping is the highest saddle on the lowest route that was found from the adatom's lowest site to a copy of it, less that site's energy. A structure counts as rearranged, and not as a site, if an atom of the slab has left its place, or if the adatom lies over 2 Å below where it would touch the slab from above (by covalent radii).", "doubts": ["Some of these results are doubtful; see the notes after them."], "energies_eV": {"barrier for hopping, in the easiest direction": {"PBEsol": 0.102, "r²SCAN+rVV10": 0.117, "RPBE": 0.106}, "adsorption energy": {"PBEsol": -4.05, "r²SCAN+rVV10": -3.829, "RPBE": -3.131}}, "agreement_between_methods": ["The barrier for hopping spans 0.015 eV among these 3 methods, or 14% of their mean size.", "The adsorption energy spans 0.919 eV among these 3 methods, or 25% of their mean size.", "They agree on the sign of each energy that more than one of them gives."], "rates_per_second": {"about": "At 25, 100, 250 and 400 °C, for crossing one copy of that saddle from the site that its barrier counts from, by transition-state theory with no tunnelling or recrossing. Every method takes PBEsol's prefactors, which treat the adatom alone, on a held slab, as a quantum harmonic oscillator. The prefactors haven't been checked against measurements, and an error of 0.1 eV in a barrier changes a rate 49-fold at 25 °C and 5.6-fold at 400 °C.", "hopping, in the easiest direction": {"prefactor": "2.4e12, 2.4e12, 2.4e12, 2.4e12 (from vibrations of 3.2, 3.2 and 6.4 THz at the site, and 4.4 and 6.4 THz across the saddle)", "note": "The barrier is under 3 kT from 250 °C in PBEsol, r²SCAN+rVV10 and RPBE. The motion is then no longer by separate hops, and the rate is only a scale.", "PBEsol": "4.4e10, 9.9e10, 2.5e11, 4.1e11", "r²SCAN+rVV10": "2.5e10, 6.2e10, 1.8e11, 3.1e11", "RPBE": "3.8e10, 8.7e10, 2.2e11, 3.8e11", "fastest_over_slowest": "1.8, 1.6, 1.4, 1.3"}}, "routes_in_PBEsol": {"barrier for hopping, in the easiest direction": "Routes of this height span the whole plane. On the corrected potential one of them has 2 moves, of 1.6 and 1.6 Å, and advances by (1.4, -2.4) Å."}, "sites_and_saddles_in_PBEsol": {"lowest site": {"place": "an hcp hollow (above an atom of the second layer)", "nearest_neighbours_A": "3 Pd at 2.45", "height_over_the_clean_slab's_outermost_atom_A": 1.83, "most_displaced_atom_of_the_slab": "Pd, by 0.06 Å", "adatom's_Bader_charge_e": 0.72, "adatom's_Hirshfeld_moment_muB": 4.49, "cell's_moment_muB": 5.69, "change_in_the_work_function_eV": -0.67, "atoms_around_the_adatom_A": "Mn 0.00 0.00 0.00; Pd 1.42 0.82 -1.82; Pd 0.00 -1.64 -1.82; Pd -1.42 0.82 -1.82; Pd 0.00 3.16 -1.81; Pd 2.74 -1.58 -1.81; Pd -2.74 -1.58 -1.81; Pd 0.00 0.00 -4.05"}, "saddle of the hop": {"energy_over_the_lowest_site_eV": 0.102, "place": "a bridge", "nearest_neighbours_A": "2 Pd at 2.38", "height_over_the_clean_slab's_outermost_atom_A": 1.82, "most_displaced_atom_of_the_slab": "Pd, by 0.12 Å", "adatom's_Bader_charge_e": 0.71, "adatom's_Hirshfeld_moment_muB": 4.49, "cell's_moment_muB": 1.05, "change_in_the_work_function_eV": -0.67, "adatom's_rough_share_of_the_motion_along_the_path": 0.96, "atoms_around_the_adatom_A": "Mn 0.00 0.00 0.00; Pd 0.70 1.31 -1.86; Pd -0.78 -1.26 -1.86; Pd 1.98 -1.14 -1.72; Pd -2.05 1.18 -1.72; Pd 3.41 1.21 -1.80; Pd 0.65 -3.56 -1.80; Pd -0.72 3.60 -1.81; Pd -3.48 -1.18 -1.81; Pd -0.72 0.42 -4.04"}, "other site 1": {"energy_over_the_lowest_site_eV": 0.017, "place": "an fcc hollow (above no atom of the second layer)", "nearest_neighbours_A": "3 Pd at 2.45", "height_over_the_clean_slab's_outermost_atom_A": 1.84, "most_displaced_atom_of_the_slab": "Pd, by 0.06 Å", "adatom's_Bader_charge_e": 0.72, "adatom's_Hirshfeld_moment_muB": 4.47, "cell's_moment_muB": 0.13, "change_in_the_work_function_eV": -0.69, "atoms_around_the_adatom_A": "Mn 0.00 0.00 0.00; Pd -1.42 -0.82 -1.82; Pd 0.00 1.64 -1.82; Pd 1.42 -0.82 -1.82; Pd 0.00 -3.16 -1.81; Pd -2.74 1.58 -1.81; Pd 2.74 1.58 -1.81"}}, "clean_surface": {"work_function_eV": {"PBEsol": 5.4, "r²SCAN+rVV10": 5.29, "RPBE": 5.04}, "top_layer's_d_band_centre_from_the_Fermi_level_eV": {"PBEsol": {"Pd": -1.79}}, "largest_Hirshfeld_moment_of_an_atom_muB": {"PBEsol": 0.0, "r²SCAN+rVV10": 0.5, "RPBE": 0.41}}, "free_atom": {"moment_muB": {"PBEsol": 5.0, "r²SCAN+rVV10": 5.0, "RPBE": 5.0}}, "notes_on_the_results": {"doubts": ["The clean slab is magnetic in r²SCAN+rVV10 (up to 0.50 μB on an atom) and RPBE (up to 0.41 μB on an atom), but not in PBEsol. That magnetism may be an error of the functional, which its values then carry."]}, "run_times": ["r²SCAN+rVV10 relaxation of a bulk metal in the DFT code (1 atoms): 9 s on 8 vCPUs (AMD EPYC).", "r²SCAN+rVV10 relaxation of a clean slab (64 atoms): 696 s on 16 vCPUs (AMD EPYC).", "PBEsol relaxation of a bulk metal in the DFT code (1 atoms): 7 s on 8 vCPUs (AMD EPYC).", "PBEsol relaxation of a clean slab, 2 runs (64 atoms): 76 to 222 s each on 16 vCPUs (AMD EPYC).", "search for sites and paths on the learned potential PET-OMat-S v1.0.0 (65 atoms): 107 s on 8 vCPUs (AMD EPYC).", "PBEsol single points that steer the search in the DFT code, 3 runs (65 atoms): 41 to 364 s each on 16 vCPUs (AMD EPYC, Intel Xeon Platinum 8375C).", "search for sites and paths on the learned potential PET-OMat-S v1.0.0, corrected to the DFT points so far, 2 runs (65 atoms): 80 to 219 s each on 8 vCPUs (AMD EPYC).", "PBEsol points that settle a minimum, and its search for lower states, in the DFT code, 2 runs (65 atoms): 318 to 741 s each on 16 vCPUs (Intel Xeon).", "PBEsol points that settle a saddle, and its search for lower states, in the DFT code (65 atoms): 1,043 s on 16 vCPUs (Intel Xeon).", "PBEsol single point of a clean slab, with the search for lower states, in the DFT code (64 atoms): 229 s on 16 vCPUs (AMD EPYC).", "PBEsol states of a free atom in the DFT code (1 atoms): 10 s on 8 vCPUs (AMD EPYC).", "PBEsol single points for the adatom's vibrations in the DFT code, 2 runs (65 atoms): 531 to 533 s each on 16 vCPUs (AMD EPYC 9755).", "r²SCAN+rVV10 single point of a clean slab, with the search for lower states, in the DFT code (64 atoms): 291 s on 16 vCPUs (AMD EPYC).", "r²SCAN+rVV10 states of a free atom in the DFT code (1 atoms): 39 s on 8 vCPUs (AMD EPYC).", "r²SCAN+rVV10 points that settle a minimum, and its search for lower states, in the DFT code, 2 runs (65 atoms): 895 to 1,105 s each on 16 vCPUs (Intel Xeon).", "r²SCAN+rVV10 points that settle a saddle, and its search for lower states, in the DFT code (65 atoms): 1,148 s on 16 vCPUs (Intel Xeon).", "RPBE relaxation of a bulk metal in the DFT code (1 atoms): 12 s on 8 vCPUs (AMD EPYC).", "RPBE relaxation of a clean slab, 2 runs (64 atoms): 30 to 203 s each on 16 vCPUs (AMD EPYC).", "RPBE single point of a clean slab, with the search for lower states, in the DFT code (64 atoms): 193 s on 16 vCPUs (AMD EPYC).", "RPBE states of a free atom in the DFT code (1 atoms): 13 s on 8 vCPUs (AMD EPYC).", "RPBE points that settle a minimum, and its search for lower states, in the DFT code, 2 runs (65 atoms): 543 to 621 s each on 16 vCPUs (Intel Xeon).", "RPBE points that settle a saddle, and its search for lower states, in the DFT code (65 atoms): 906 s on 16 vCPUs (Intel Xeon)."]}